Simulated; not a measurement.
{"series": "HfO2 with 2n Y on cation sites, n Si on cation sites and n anion vacancies, in a cell of 32 formula units, stress-free", "what_changes": "the number n", "about": "These values are gathered from the members' own records, and the series may have further members that aren't given here. A pair of members is compared in the methods that have both. The methods disagree on it if two put it in opposite orders, each by more than any stated margin, and it's otherwise too close to tell if one is within that margin. Signs are counted likewise. A percentage is null where the mean size is within the margin. Agreement between methods doesn't show that they're right.", "quantities": [{"quantity": "the monoclinic (P2₁/c) phase's energy over the polar phase's, in meV per formula unit"}, {"quantity": "the tetragonal (P4₂/nmc) phase's energy over the polar phase's, in meV per formula unit"}, {"quantity": "the polar phase's gap, in eV", "methods_and_checks": ["DFT, from structures that the learned potential PET-MAD proposed. Each semilocal functional has its own relaxations, and any other method is a single point on those of r²SCAN+rVV10. The gap counts a defect's level. The nearest checks against measurements follow. The HSE06 gap, against a film of Hf0.5Zr0.5O2: 6% too high on 1 value (mark 10%). This met our marks."], "agreement": {"margin": 0.03, "all methods": {"on_each_pair's_order": {"agree": 2, "disagree": 1}}, "r²SCAN against r²SCAN+rVV10": {"on_each_pair's_order": {"agree": 2, "disagree": 1}, "mean_difference": 0.0733, "mean_absolute_difference_as_percent_of_the_mean_size": 1.6}, "PBEsol against r²SCAN+rVV10": {"on_each_pair's_order": {"agree": 2, "disagree": 0, "too_close_to_tell": 1}, "mean_difference": -0.537, "mean_absolute_difference_as_percent_of_the_mean_size": 11.6}, "LDA against r²SCAN+rVV10": {"on_each_pair's_order": {"agree": 2, "disagree": 0, "too_close_to_tell": 1}, "mean_difference": -0.557, "mean_absolute_difference_as_percent_of_the_mean_size": 12.1}, "HSE06 against r²SCAN+rVV10": {"on_each_pair's_order": {"agree": 3, "disagree": 0}, "mean_difference": 1.14, "mean_absolute_difference_as_percent_of_the_mean_size": 24.6}}}, {"quantity": "the barrier to uniform reversal by the tetragonal structure, in meV per formula unit"}, {"quantity": "the barrier to uniform reversal across the cation planes, in meV per formula unit"}, {"quantity": "the barrier on the lowest free path found, in meV per formula unit"}, {"quantity": "the polarisation that reverses by the tetragonal structure, in μC/cm²", "methods_and_checks": ["DFT, from structures that the learned potential PET-MAD proposed. Each semilocal functional has its own relaxations, and any other method is a single point on those of r²SCAN+rVV10. The nearest checks against measurements follow, for r²SCAN+rVV10. The polarisation by the tetragonal route, against spontaneous ones inferred from Y-doped HfO2 films: 12% off on 3 values (mark 20%). This met our marks. That polarisation, against √3 times the remanent one of (111) HfO2 films with Ce, Y or Zr: 2.1 times as large on 5 values (mark 20%); the changes are 46% off; 2 of 2 go the right way. This missed our marks. A remanent value counts only the part of a film that is polar and switches."], "agreement": {"margin": 0.3, "all methods": {"on_each_pair's_order": {"agree": 1, "disagree": 0}}, "r²SCAN against r²SCAN+rVV10": {"on_each_pair's_order": {"agree": 1, "disagree": 0}, "mean_difference": -1.6, "mean_absolute_difference_as_percent_of_the_mean_size": 3.2}, "PBEsol against r²SCAN+rVV10": {"on_each_pair's_order": {"agree": 1, "disagree": 0}, "mean_difference": 0.7, "mean_absolute_difference_as_percent_of_the_mean_size": 1.4}, "LDA against r²SCAN+rVV10": {"on_each_pair's_order": {"agree": 1, "disagree": 0}, "mean_difference": 3.0}}}, {"quantity": "the polarisation that reverses across the cation planes, in μC/cm²", "methods_and_checks": ["DFT, from structures that the learned potential PET-MAD proposed. Each semilocal functional has its own relaxations, and any other method is a single point on those of r²SCAN+rVV10. The nearest checks against measurements follow, for r²SCAN+rVV10. The polarisation by the tetragonal route, against spontaneous ones inferred from Y-doped HfO2 films: 12% off on 3 values (mark 20%). This met our marks. That polarisation, against √3 times the remanent one of (111) HfO2 films with Ce, Y or Zr: 2.1 times as large on 5 values (mark 20%); the changes are 46% off; 2 of 2 go the right way. This missed our marks. A remanent value counts only the part of a film that is polar and switches."]}]}